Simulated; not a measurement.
{"series": "the Si 2p line of Si that is bonded to three Si and one N at an interface, from that of the Si there, by the stack", "what_changes": "the stack, and the atom's own place and strain", "about": "These values are gathered from the members' own records, and the series may have further members that aren't given here. A pair of members is compared in the methods that have both. The methods disagree on it if two put it in opposite orders, each by more than any stated margin, and it's otherwise too close to tell if one is within that margin. Signs are counted likewise. A percentage is null where the mean size is within the margin. Agreement between methods doesn't show that they're right.", "quantities": [{"quantity": "its shift, in eV", "methods_and_checks": ["XPS binding energies by ΔSCF in VASP 6.6.1, with plane waves to 420 eV and PAW potentials, in the screened hybrid HSE06, the meta-GGA r²SCAN and the GGA PBEsol, each self-consistent. A binding energy is the total energy with one core electron taken from one atom, less the ground state's, with the atoms held. The valence electrons relax about the hole. The hole is spherical and has no spin, and the other core electrons are frozen, so there are no multiplets, spin–orbit splittings, satellites or widths. The structures were relaxed beforehand in our DFT code's HSE06. The runs have the one k-point (¼, ¼, ¼). The electron leaves the cell, and the hole's periodic images are removed by this study's own solution of Komsa and Pasquarello's model, with the layers' calculated optical permittivities. That leaves a lone hole at its nearest interface, with the thick layer on each side going on for ever, and with any layer of under 8.5 Å between them as it is. No layer has free carriers. Each binding energy is calculated as a difference from the same line in a gas, and put on an absolute scale by the measured Si 2p at 107.3 eV in SiH₄ (as given in Ozaki, arXiv:1607.05544, 2016). A shift uses no measured value. The valence edge of Si is its bulk's, at the layer's middle in the clean stack, in each functional's own bands, and a crystal's includes spin–orbit coupling. Its distance from this cell's last filled level is our DFT code's, with r²SCAN's for PBEsol. A measurement from the Fermi level is higher by that level's height over the edge. Against measurements, this study's HSE06 values (r²SCAN's at metals) were off on average by 0.32 eV (28.4%) in 55 shifts of atoms at interfaces or defects (with the right sign in 50 of the 51 of 0.3 eV or more), 0.33 eV (12.1%) in 16 shifts between layers (with the right sign in 16 of the 16 of 0.3 eV or more) and 0.42 eV (42% of a typical shift of 1 eV) in 38 lines counted from another element's or from a metal's Fermi level. Our marks are 25% with nine right signs in ten for each of the first two groups, and 0.5 eV for the third. By those, the first misses. Without GeO₂'s values, whose miss led us to change Ge's PAW file, the first group was 0.29 eV (26.6%) off, and the first misses. 49 more measured values have no calculated one. A measured peak's assignment to a bonding is itself often inferred, and some were measured on another shell, as Ga's and Ge's 3d. Of the shifts in the first two groups, Si's 36 were 0.20 eV (10.8%) off. As a test of the frozen core, HSE06's shifts between gas molecules were set against all-electron ΔSCF in PySCF: Si 2p was, on average over 5 shifts, 0.26 eV (12%) too large. Each value is one atom's, in one small model, and atoms of one bonding differ by a few tenths of an eV in a glass. The core is frozen but for the hole."], "members": [{"member": "Si1 in a stack of Si₂N₂O on Si(001), 1.1 Å into the Si from interface 2", "HSE06": 0.38, "r²SCAN": 0.39, "PBEsol": 0.34}, {"member": "Si11 in a stack of Si₃N₄ on Si(111), 0.6 Å into the Si from interface 2", "HSE06": 0.76, "r²SCAN": 0.77, "PBEsol": 0.67}, {"member": "Si115 in a stack of Si₃N₄ on Si(001), 1.3 Å into the Si from interface 1", "HSE06": 0.77, "r²SCAN": 0.78, "PBEsol": 0.69}, {"member": "Si128 in a stack of nitrided SiO₂ on Si(001), 1.2 Å into the Si from interface 1", "HSE06": 0.82, "r²SCAN": 0.82, "PBEsol": 0.72}, {"member": "Si7 in a stack of nitrided SiO₂ on Si(110), 0.7 Å into the Si from interface 2", "HSE06": 0.86, "r²SCAN": 0.85, "PBEsol": 0.76}], "agreement": {"margin": 0.1, "all methods": {"on_each_member's_sign": {"agree": 5, "disagree": 0}, "on_each_pair's_order": {"agree": 4, "disagree": 0, "too_close_to_tell": 6}}, "r²SCAN against HSE06": {"on_each_member's_sign": {"agree": 5, "disagree": 0}, "on_each_pair's_order": {"agree": 4, "disagree": 0, "too_close_to_tell": 6}, "mean_difference": 0.004, "mean_absolute_difference_as_percent_of_the_mean_size": 1.1, "mean_absolute_difference_in_changes_between_members_as_percent_of_their_mean_size": 4.9}, "PBEsol against HSE06": {"on_each_member's_sign": {"agree": 5, "disagree": 0}, "on_each_pair's_order": {"agree": 4, "disagree": 0, "too_close_to_tell": 6}, "mean_difference": -0.082, "mean_absolute_difference_as_percent_of_the_mean_size": 11.4, "mean_absolute_difference_in_changes_between_members_as_percent_of_their_mean_size": 13.7}}}]}